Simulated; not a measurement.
{"reaction": "[Co(H₂O)₆]²⁺ + C₅H₇O₂⁻ ⇌ [Co(C₅H₇O₂)(H₂O)₄]⁺ + 2 H₂O", "what": "Binding of C₅H₇O₂⁻, to give Co(II) with 1 × acetylacetonate, at a net charge of +1", "ligand": {"name": "acetylacetonate", "as_a_neutral_molecule": "C₅H₈O₂", "SMILES_without_its_movable_protons,_and_with_its_donors_numbered": "CC(=[O:1])[CH-:3]C(C)=[O:2]"}, "about": "An equilibrium in water at 25 °C and infinite dilution, of the sort that decides what wet etches, cleans and polishes dissolve and keep in solution. A complex here has one central atom, and is given in its lowest form found, with whatever number of bound waters that has. Ions and ligands are crossed to fill series, so many of these species would really precipitate, polymerise or react further, or form too slowly to be seen, and none of that is considered.", "series": ["Binding of C₅H₇O₂⁻, to give M(II) with 1 × acetylacetonate, at a net charge of +1", "Binding of L, with a charge of −1, to give Co(II) with 1 × L, at a net charge of +1", "Binding of C₅H₇O₂⁻, to give Co(II) with n × acetylacetonate, at a net charge of +2 − n"], "method": {"solvent": "There are two models of the water, both inside a continuum. The fuller one gives each solute 12 explicit outer waters, beyond any that are bound to its centre. The other has no outer waters. The continuum has no hydrogen bonds, and hydrates small or highly charged ions too weakly, so without outer waters a reaction that neutralises charge is often too favourable by many powers of ten.", "structures": "The learned potential OrbMol-v2, with a cheap continuum and corrections from DFT, searched the number of bound waters, the donors, the protons' places, the shape and the conformation. The lowest forms were then relaxed in B3LYP-D4 by PySCF, in C-PCM water with SMD's radii, with def2-SVP on H to F, def2-TZVP on heavier atoms (less the main groups' f functions), and diffuse functions on N, chalcogens and halogens. They were ranked by their free energy in ωB97M-V, the main method, less 8 kJ/mol for each bound water, which is our estimate of its gain from outer waters. The lowest was given outer waters, as were any close second and any likely form with one or two more bound waters, which may last only among outer ones. The lowest of those was then taken, by that method and the potential's vibrations, or by DFT's own where those were in doubt. It's used in every method. The model with no outer waters uses the form from which that cluster was begun, which needn't be its own lowest. Except under its clusters, a species is described below as it is with no outer waters.", "outer_waters": "The learned potential searched about 250 arrangements of the outer waters on that form, and B3LYP-D4 relaxed the whole of the likeliest cluster in which the solute keeps its protons and ligands. Its vibrations are from one-sided differences of DFT's forces, less the potential's estimate of their anharmonic error. A solute X has the chemical potential of X(H₂O)₁₂, less that of (H₂O)₁₂ at a twelfth of the liquid's concentration. One minimum so stands for the liquid's many arrangements. Bound waters may come off as it relaxes, which leaves more than 12 outer ones, and those further ones are subtracted at water's own chemical potential. The solute's conformation isn't searched again among the waters, so it may keep an inner hydrogen bond that they would really open. A free ligand, or an ion with only water's ligands, usually has the mean of two or three independent searches. Any CCSD(T) value with outer waters is ωB97M-V's, plus what CCSD(T) changes in the reaction without them, in which each proton is for this counted as H₃O⁺ less H₂O. There is none if a species has another form among the waters.", "free_energies": "All methods share the terms for nuclear motion: a rigid rotor with B3LYP-D4's unscaled harmonic vibrations, from differences of its forces, with Grimme's free-rotor entropy for modes under about 100 cm⁻¹. Small imaginary wavenumbers, which waters' nearly free turns often give, count as real. The terms include the spin's multiplicity and the symmetry number, which for a complex and its clusters is that of its donors on the nearest ideal polyhedron, halved if it's chiral and its ligand isn't. A linear complex has the whole molecule's, if that is larger. Other forms, conformers and orbital degeneracy aren't counted. Solutes are at 1 mol/L, and water is the pure liquid.", "energies": "Final energies are single points by PySCF, in the def2-TZVPD basis with density fitting, in SMD's continuum of water at 25 °C, with SMD18's radii for Br and I and at least 2 Å for each metal. Elements past Kr have def2's scalar-relativistic core potentials, and there is no other relativity, no spin–orbit coupling and no counterpoise correction. The second continuum is C-PCM, with 1.2 times the van der Waals radii (1.32 Å for H, and at least 2.4 Å for metals) and no surface tensions. The values in a vacuum are on the same structures. There most ions with two or more negative charges don't bind their last electrons, which only the basis holds in. Open shells are unrestricted. Several fillings of the centre's open shell were tried where its levels lie close.", "water": "With outer waters, a water molecule's chemical potential is the step from (H₂O)₁₂ to (H₂O)₁₃, by the means of about 16 searches of each. Without them, it's that of one molecule in the continuum, at 55.34 mol/L.", "properties": "Charges, spins and Wiberg's bond orders are of ωB97M-V's orbitals in SMD, in intrinsic atomic orbitals that are built on the free atoms' Hartree–Fock orbitals. The frontier levels are that calculation's too, where the lowest empty one is often a diffuse state, and the dipole is about the centre of mass.", "tests": "Of 464 species that were searched again with twice the starts, 13 came out over 14 kJ/mol lower with outer waters, which is 2.5 powers of ten in a constant, and 13 as much higher. The largest fall was 25 kJ/mol. Of 925 searches of outer waters on ions that had several, 1 ended over 25 kJ/mol above their middle one, or the lower of two. Such a stray is left out, but wouldn't be noticed in a complex with a ligand, which nearly always has only one. In 189 reactions with no outer waters, ωB97M-V/def2-QZVPPD was 2.9 kJ/mol from the main method on average (4.2% of their free energies' mean size). In 189 reactions with no outer waters, ωB97M-V by Psi4 was 0.9 kJ/mol from the main method on average (1.3% of their free energies' mean size).", "runs": "The runs below include those on rival forms, whose warnings needn't apply to the forms that are used."}, "results": [{"model": "with 12 outer waters", "equation": "[Co(H₂O)₆]²⁺ + C₅H₇O₂⁻ ⇌ [Co(C₅H₇O₂)(H₂O)₄]⁺ + 2 H₂O", "known_error": "Against 553 binding constants that were measured, or follow from measured constants, ωB97M-V's values with 12 outer waters were 2.5 powers of ten off on average (50% of their mean size), with a mean error of +1.8. The other methods' average misses were: PBE0-D3(BJ) 3.3, r²SCAN-D4 2.9, CCSD(T) 2.5 (on 131). Between like-charged cases that differ only in the ion or the ligand, the 2741 changes were off by 67% of their measured mean size, and 92% of the 1754 of a power of ten or more had the right sign. Within one oxidation state, the 2708 changes were off by 67% of their measured mean size, and 92% of the 1736 of a power of ten or more had the right sign. The check of ωB97M-V, whose marks were 2 powers of ten, 50% and 85%, was missed. For the 172 with a ligand that we class, like this one, as binding by two donors, the mean error was +2.3, with a standard deviation of 1.8. For the 137 with this case's charges, the mean error was +1.3, with a standard deviation of 2.0. For the 52 with this ion, the mean error was +2.8, with a standard deviation of 2.4. For the 27 with this ligand, the mean error was +2.8, with a standard deviation of 1.5.", "scatter": "Independent searches of one solute's outer waters scatter by about 6 kJ/mol, which here is a standard deviation of about 1.3 in the value.", "log₁₀ K of binding": {"ωB97M-V": 7.8, "PBE0-D3(BJ)": 9.5, "r²SCAN-D4": 9.4}, "agreement": "The 3 methods agree in sign, and span 1.7, or 22% of ωB97M-V's value. They share the structures and the model of the water, whose errors aren't in that spread."}, {"model": "with no outer waters", "equation": "[Co(H₂O)₆]²⁺ + C₅H₇O₂⁻ ⇌ [Co(C₅H₇O₂)(H₂O)₄]⁺ + 2 H₂O", "known_error": "Against 553 binding constants that were measured, or follow from measured constants, ωB97M-V's values with no outer waters were 9.3 powers of ten off on average (185% of their mean size), with a mean error of +9.3. The other methods' average misses were: PBE0-D3(BJ) 10.0, r²SCAN-D4 10.1, LC-ωPBE-D3(BJ) 10.4, CCSD(T) 9.1 (on 188). Between like-charged cases that differ only in the ion or the ligand, the 2741 changes were off by 121% of their measured mean size, and 93% of the 1754 of a power of ten or more had the right sign. Within one oxidation state, the 2708 changes were off by 120% of their measured mean size, and 93% of the 1736 of a power of ten or more had the right sign. The check of ωB97M-V, whose marks were 2 powers of ten, 50% and 85%, was missed. For the 172 with a ligand that we class, like this one, as binding by two donors, the mean error was +9.8, with a standard deviation of 4.6. For the 137 with this case's charges, the mean error was +7.7, with a standard deviation of 4.2. For the 52 with this ion, the mean error was +7.8, with a standard deviation of 5.1. For the 27 with this ligand, the mean error was +10.1, with a standard deviation of 3.0.", "log₁₀ K of binding": {"ωB97M-V": 14.4, "PBE0-D3(BJ)": 14.4, "r²SCAN-D4": 15.3, "LC-ωPBE-D3(BJ)": 15.1}, "agreement": "The 4 methods agree in sign, and span 0.9, or 6% of ωB97M-V's value. They share the structures and the model of the water, whose errors aren't in that spread.", "in_another_continuum": {"ωB97M-V in C-PCM": 18.9}}], "free_energy's_parts_kJ_per_mol": {"ωB97M-V energy in a vacuum": -872.4, "ωB97M-V SMD solvation": 800.7, "B3LYP-D4 nuclear motion, with spin and symmetry": -10.6, "total with no outer waters": -82.3, "ωB97M-V change to the model with outer waters": 38.0, "total with 12 outer waters": -44.2}, "species": [{"species": "[Co(H₂O)₆]²⁺", "spin": "quartet", "spins_tried": ["quartet"], "ωB97M-V_⟨S²⟩": 3.754, "coordination_number": 6, "shape": "octahedral", "bonds_to_the_centre": [{"donor": "H₂O", "B3LYP-D4_lengths_Å": [2.112, 2.113, 2.113, 2.126, 2.126, 2.126], "ωB97M-V_bond_orders": [0.16, 0.16, 0.16, 0.16, 0.16, 0.16]}], "ωB97M-V_charges_e": {"Co": 1.44, "H₂O, on average": 0.09}, "ωB97M-V_spin_on_the_centre": 2.8, "most_positive_proton": {"on": "O", "ωB97M-V_charge_e": 0.436, "B3LYP-D4_bond_length_Å": 0.971}, "ωB97M-V_levels_eV": {"highest filled": -10.672, "lowest empty": 0.311}, "ωB97M-V_dipole_D": 8.37, "ωB97M-V_SMD_solvation_energy_kJ_per_mol": -928.8, "B3LYP-D4_zero_point_energy_kJ_per_mol": 384.8, "B3LYP-D4_symmetric_stretch_of_the_bonds_to_the_centre_cm⁻¹": 346, "symmetry_number": 24, "searched": {"relaxations by the learned potential": 396, "constitutions ranked by DFT": 13, "forms that DFT began to relax": 12}, "other_forms": [{"form": "[Co(H₂O)₅]²⁺", "spin": "quartet", "shape": "trigonal bipyramidal", "donors": {"H₂O": 5}, "free_energy_above_it_with_no_outer_waters_kJ_per_mol": {"ωB97M-V": 27.5, "PBE0-D3(BJ)": 23.6, "r²SCAN-D4": 29.8, "LC-ωPBE-D3(BJ)": 21.7}}], "its_clusters_with_outer_waters": [{"hydrogen_bonds_given_to_the_outer_waters": 12, "hydrogen_bonds_taken_from_them": 6, "ωB97M-V_charge_on_them_e": 0.52, "B3LYP-D4_bonds_to_the_centre_Å": {"H₂O": [2.138, 2.142, 2.143, 2.153, 2.156, 2.156]}, "ωB97M-V_chemical_potential_less_that_with_no_outer_waters_kJ_per_mol": -12.3}, {"hydrogen_bonds_given_to_the_outer_waters": 12, "hydrogen_bonds_taken_from_them": 3, "ωB97M-V_charge_on_them_e": 0.63, "B3LYP-D4_bonds_to_the_centre_Å": {"H₂O": [2.072, 2.134, 2.137, 2.148, 2.15, 2.172]}, "ωB97M-V_chemical_potential_less_that_with_no_outer_waters_kJ_per_mol": -23.4}, {"hydrogen_bonds_given_to_the_outer_waters": 12, "hydrogen_bonds_taken_from_them": 4, "ωB97M-V_charge_on_them_e": 0.59, "B3LYP-D4_bonds_to_the_centre_Å": {"H₂O": [2.073, 2.13, 2.151, 2.156, 2.162, 2.167]}, "ωB97M-V_chemical_potential_less_that_with_no_outer_waters_kJ_per_mol": -14.9}]}, {"species": "C₅H₇O₂⁻", "spin": "singlet", "ωB97M-V_most_negative_donor's_charge_e": -0.73, "ωB97M-V_levels_eV": {"highest filled": -7.917, "lowest empty": 1.159}, "ωB97M-V_dipole_D": 3.38, "ωB97M-V_SMD_solvation_energy_kJ_per_mol": -252.1, "B3LYP-D4_zero_point_energy_kJ_per_mol": 285.4, "symmetry_number": 1, "searched": {"relaxations by the learned potential": 176, "constitutions ranked by DFT": 1, "forms that DFT began to relax": 3}, "its_clusters_with_outer_waters": [{"hydrogen_bonds_given_to_the_outer_waters": 0, "hydrogen_bonds_taken_from_them": 6, "ωB97M-V_charge_on_them_e": -0.41, "ωB97M-V_chemical_potential_less_that_with_no_outer_waters_kJ_per_mol": -14.3}, {"hydrogen_bonds_given_to_the_outer_waters": 0, "hydrogen_bonds_taken_from_them": 5, "ωB97M-V_charge_on_them_e": -0.37, "ωB97M-V_chemical_potential_less_that_with_no_outer_waters_kJ_per_mol": -11.1}, {"hydrogen_bonds_given_to_the_outer_waters": 0, "hydrogen_bonds_taken_from_them": 5, "ωB97M-V_charge_on_them_e": -0.37, "ωB97M-V_chemical_potential_less_that_with_no_outer_waters_kJ_per_mol": -7.1}]}, {"species": "[Co(C₅H₇O₂)(H₂O)₄]⁺", "spin": "quartet", "spins_tried": ["quartet"], "ωB97M-V_⟨S²⟩": 3.755, "coordination_number": 6, "shape": "octahedral", "opposite_each_other": ["H₂O and H₂O", "H₂O and carbonyl O of C₅H₇O₂", "H₂O and carbonyl O of C₅H₇O₂"], "bonds_to_the_centre": [{"donor": "carbonyl O of C₅H₇O₂", "B3LYP-D4_lengths_Å": [2.019, 2.02], "ωB97M-V_bond_orders": [0.22, 0.21]}, {"donor": "H₂O", "B3LYP-D4_lengths_Å": [2.151, 2.155, 2.156, 2.185], "ωB97M-V_bond_orders": [0.14, 0.14, 0.15, 0.14]}], "ωB97M-V_charges_e": {"Co": 1.41, "C₅H₇O₂": -0.74, "H₂O, on average": 0.08}, "ωB97M-V_spin_on_the_centre": 2.78, "most_positive_proton": {"on": "O", "ωB97M-V_charge_e": 0.432, "B3LYP-D4_bond_length_Å": 0.971}, "ωB97M-V_levels_eV": {"highest filled": -8.77, "lowest empty": 0.498}, "ωB97M-V_dipole_D": 12.0, "ωB97M-V_SMD_solvation_energy_kJ_per_mol": -318.5, "B3LYP-D4_zero_point_energy_kJ_per_mol": 547.9, "symmetry_number": 2, "searched": {"relaxations by the learned potential": 880, "constitutions ranked by DFT": 73, "forms that DFT began to relax": 18}, "other_forms": [{"form": "[Co(C₅H₇O₂)(H₂O)₃]⁺", "spin": "quartet", "shape": "trigonal bipyramidal", "donors": {"carbonyl O of C₅H₇O₂": 2, "H₂O": 3}, "free_energy_above_it_with_no_outer_waters_kJ_per_mol": {"ωB97M-V": 12.4, "PBE0-D3(BJ)": 6.9, "r²SCAN-D4": 12.0, "LC-ωPBE-D3(BJ)": 6.2}}], "B3LYP-D4_harmonic_wavenumbers_cm⁻¹": "38 41 69 81 82 91 95 100 105 124 128 134 141 160 167 171 178 211 223 233 263 289 302 317 379 382 402 409 420 432 516 538 548 557 570 583 670 678 811 950 956 1024 1028 1036 1037 1222 1285 1355 1358 1386 1423 1424 1432 1447 1549 1581 1582 1585 1585 1595 3032 3032 3106 3107 3153 3154 3214 3751 3753 3755 3756 3826 3829 3830 3831", "B3LYP-D4_atoms_Å": "Co 0.000 0.000 0.000; C 0.860 -1.468 3.961; C 1.015 -1.213 2.483; O 0.010 -0.675 1.903; C 2.217 -1.583 1.845; C 2.503 -1.479 0.469; C 3.818 -2.004 -0.050; O 1.719 -0.976 -0.409; H 0.655 -0.514 4.474; H -0.015 -2.118 4.127; H 1.749 -1.936 4.405; H 2.984 -2.038 2.472; H 4.453 -2.414 0.746; H 3.624 -2.788 -0.801; H 4.356 -1.191 -0.564; O -1.859 1.006 0.421; O 0.004 0.875 -1.965; O -1.216 -1.610 -0.759; O 1.141 1.739 0.668; H -2.303 1.390 -0.352; H -1.793 1.731 1.064; H 0.856 0.810 -2.426; H -0.650 0.512 -2.584; H -1.171 -1.740 -1.720; H -2.162 -1.534 -0.556; H 1.116 2.498 0.063; H 0.857 2.090 1.527", "its_clusters_with_outer_waters": [{"hydrogen_bonds_given_to_the_outer_waters": 8, "hydrogen_bonds_taken_from_them": 4, "ωB97M-V_charge_on_them_e": 0.24, "B3LYP-D4_bonds_to_the_centre_Å": {"carbonyl O of C₅H₇O₂": [2.051, 2.057], "H₂O": [2.129, 2.145, 2.16, 2.205]}, "ωB97M-V_chemical_potential_less_that_with_no_outer_waters_kJ_per_mol": -7.8}], "the_first_cluster's_B3LYP-D4_atoms_Å": "Co 0.000 0.000 0.000; C -0.696 -2.540 3.461; C -0.195 -2.094 2.112; O -0.387 -0.859 1.822; C 0.446 -3.030 1.280; C 1.032 -2.796 0.019; C 1.701 -3.939 -0.699; O 1.049 -1.669 -0.588; H -0.162 -1.983 4.248; H -1.764 -2.286 3.556; H -0.557 -3.615 3.625; H 0.525 -4.044 1.667; H 1.697 -4.867 -0.114; H 1.183 -4.112 -1.658; H 2.739 -3.659 -0.941; O -1.259 1.765 0.399; O 0.551 0.918 -1.876; O -1.760 -0.946 -0.735; O 1.667 0.990 0.917; H -1.353 2.282 -0.436; H -0.859 2.363 1.063; H 0.614 0.254 -2.598; H -0.112 1.603 -2.139; H -1.912 -0.982 -1.717; H -2.572 -0.582 -0.319; H 2.201 1.494 0.256; H 1.338 1.668 1.547; O 0.251 2.840 2.491; H -0.249 2.200 3.064; H 0.442 3.608 3.050; O -3.674 0.509 0.704; H -2.877 1.089 0.694; H -3.804 0.294 1.660; O -1.400 2.777 -2.135; H -1.217 3.681 -2.432; H -2.036 2.385 -2.789; O 0.798 -1.398 -3.295; H 1.024 -1.678 -2.375; H 1.559 -1.628 -3.849; O -3.808 0.050 3.421; H -2.905 0.392 3.625; H -4.417 0.658 3.867; O -1.993 -1.087 -3.414; H -1.030 -1.162 -3.575; H -2.254 -0.178 -3.686; O -5.738 1.809 -0.473; H -4.983 1.360 -0.008; H -5.614 2.754 -0.303; O 2.749 2.468 -1.147; H 2.237 3.243 -0.821; H 2.073 1.937 -1.621; O -5.529 1.183 -3.113; H -6.167 1.730 -3.595; H -5.626 1.445 -2.160; O -1.166 0.865 3.697; H -0.862 0.182 3.034; H -0.806 0.573 4.549; O -2.971 1.474 -3.894; H -2.960 1.829 -4.796; H -3.933 1.404 -3.642; O 1.086 4.408 0.003; H 0.295 4.471 -0.555; H 0.791 3.899 0.779"}], "run_times": ["a search by a learned potential (OrbMol-v2, with a cheap continuum), with single points by B3LYP-D4 in C-PCM water in PySCF, 4 runs (3 to 22 atoms): 18 to 286 s each on 8 vCPUs (AMD EPYC).", "relaxation of the likeliest forms by B3LYP-D4 in C-PCM water, in PySCF, 2 runs (22 atoms): 819 to 1,046 s each on 8 vCPUs (AMD EPYC, Intel Xeon).", "a search by a learned potential (OrbMol-v2, with a cheap continuum), with single points and forces by B3LYP-D4 in C-PCM water in PySCF (22 atoms): 264 s on 8 vCPUs (AMD EPYC).", "relaxation of the likeliest forms by B3LYP-D4 in C-PCM water, in PySCF, 2 runs (3 to 14 atoms): 17 to 129 s each on 4 vCPUs (AMD EPYC).", "vibrations by B3LYP-D4 in C-PCM water, in PySCF, 2 runs (3 to 14 atoms): 5 to 218 s each on 4 vCPUs (AMD EPYC).", "def2-TZVPD single points in PySCF, in four functionals in SMD water, and in ωB97M-V also in C-PCM and a vacuum, 12 runs (3 to 27 atoms): 11 to 2,255 s each on 4 vCPUs (AMD EPYC, Intel Xeon).", "vibrations by B3LYP-D4 in C-PCM water, in PySCF, 5 runs (16 to 27 atoms): 251 to 1,601 s each on 16 vCPUs (AMD EPYC, Intel Xeon).", "a search of outer waters by a learned potential (OrbMol-v2, with a cheap continuum), 7 runs (50 to 63 atoms): 938 to 1,357 s each on 32 vCPUs (AMD EPYC).", "relaxation with outer waters by B3LYP-D4 in C-PCM water, in PySCF, 6 runs (50 to 55 atoms): 524 to 1,806 s each on 16 vCPUs (AMD EPYC, Intel Xeon).", "vibrations with outer waters by B3LYP-D4 in C-PCM water, in PySCF, 20 runs (50 to 63 atoms): 952 to 2,533 s each on 32 vCPUs (AMD EPYC, Intel Xeon).", "def2-TZVPD single points in PySCF, in three functionals in SMD water, 6 runs (50 to 55 atoms): 1,127 to 1,709 s each on 16 vCPUs (AMD EPYC).", "a search by a learned potential (OrbMol-v2, with a cheap continuum), with single points by B3LYP-D4 in C-PCM water in PySCF, 2 runs (30 atoms): 997 to 1,341 s each on 16 vCPUs (AMD EPYC, Intel Xeon).", "relaxation of the likeliest forms by B3LYP-D4 in C-PCM water, in PySCF, 3 runs (27 to 30 atoms): 653 to 2,600 s each on 16 vCPUs (AMD EPYC, Intel Xeon).", "a search by a learned potential (OrbMol-v2, with a cheap continuum), with single points and forces by B3LYP-D4 in C-PCM water in PySCF, 2 runs (30 to 33 atoms): 1,033 to 1,051 s each on 16 vCPUs (Intel Xeon).", "relaxation with outer waters by B3LYP-D4 in C-PCM water, in PySCF (63 atoms): 2,793 s on 32 vCPUs (AMD EPYC).", "def2-TZVPD single points in PySCF, in three functionals in SMD water (63 atoms): 1,611 s on 32 vCPUs (AMD EPYC)."]}